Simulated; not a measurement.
{"formula": "C6H4N4O3Zn", "space_group": "P2_1/c", "property": "band gap", "method": {"name": "HSE06, without phonons or spin–orbit coupling, but for the values that name the coupling", "program": "dft", "known_error": "In our tests on crystals other than halides to which it gave 4 to 6 eV, HSE06 missed 14 measured band gaps by 0.4 eV on average, nearly always too narrow, and 28 edges of absorption by as much, either way."}, "notes": ["HSE06's band edges were sought on its k-mesh, at points where the ground state's bands lie at or near their edges, and where its own levels pointed to a narrower gap. So a place that symmetry doesn't fix is usually taken from those bands, and is only rough.", "Coordinates of k are in the reciprocal axes of the conventional cell.", "The remaining notes are on the crystal's structure and ground state.", "r²SCAN makes azides too stable beside N₂. So an azide can seem stable though the real one would release energy by giving off N₂."], "values": {"band_gap_eV": 4.22, "gap_type": "indirect", "valence_top_at": "near k = (0.33, 0, 0.33)", "conduction_bottom_at": "zone-boundary point k = (0, 0.5, 0)", "least_direct_gap_eV": 4.3, "least_direct_gap_at": "Γ", "band_gap_with_spin_orbit_eV": 4.22}, "structure": {"cell": {"a": 8.023, "b": 6.039, "c": 15.501, "beta": 99.05}, "sites": [["Zn", "4e", 0.0827, 0.0982, 0.2287], ["C", "4e", 0.1175, 0.6396, 0.9123], ["C", "4e", 0.1983, 0.7058, 0.5627], ["C", "4e", 0.2103, 0.6235, 0.0042], ["C", "4e", 0.3161, 0.0552, 0.5295], ["C", "4e", 0.397, 0.6174, 0.1684], ["C", "4e", 0.41, 0.0563, 0.6126], ["O", "4e", 0.0068, 0.7109, 0.3964], ["O", "4e", 0.1616, 0.5051, 0.8585], ["O", "4e", 0.2884, 0.5469, 0.699], ["N", "4e", 0.1285, 0.0899, 0.7757], ["N", "4e", 0.2472, 0.0575, 0.8327], ["N", "4e", 0.291, 0.7124, 0.6431], ["N", "4e", 0.3609, 0.022, 0.8852], ["H", "4e", 0.1207, 0.56, 0.5482], ["H", "4e", 0.3265, 0.1884, 0.484], ["H", "4e", 0.4689, 0.63, 0.2333], ["H", "4e", 0.4964, 0.1898, 0.634]], "relaxed_in": "r²SCAN+rVV10", "starting_structure": "a measured one from the Crystallography Open Database"}, "ground_state": {"method": "r²SCAN+rVV10", "program": "dft", "energy_above_hull_meV_per_atom": 365, "band_gap_eV": 3.26, "magnetic_order": "none"}, "notes_on_the_results": {"notes": ["Spin–orbit coupling doesn't change the gap in r²SCAN on this structure, and so is taken not to change HSE06's."]}, "run_times": {"this_property": ["HSE06 single point with band energies (72 atoms, 9 k-points, bands at 10 k-points): 70 s on 16 vCPUs (AMD EPYC).", "r²SCAN single point, 2 runs (72 atoms): 9 s (12 k-points) and 19 s (48 k-points) on 16 vCPUs (AMD EPYC).", "r²SCAN single point with band energies, 3 runs (72 atoms, 12 k-points): from 23 s (bands at 30 k-points) to 33 s (bands at 61 k-points) on 16 vCPUs (AMD EPYC), summing to 85 s.", "r²SCAN+SOC single point with band energies (72 atoms, 12 k-points, with a search for the band edges over many further k-points): 40 s on 16 vCPUs (AMD EPYC).", "Together these used 59 vCPU-minutes.", "Of these, the runs added for a study of the band edges with spin–orbit coupling (methods run: r²SCAN, r²SCAN+SOC) used 41 vCPU-minutes.", "A calculation may also rest on runs that weren't added for it."]}}